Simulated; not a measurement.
{"formula": "C14H12Fe2N2O6", "space_group": "P2_1/c", "property": "band gap", "method": {"name": "HSE06, without phonons or spin–orbit coupling, but for the values that name the coupling", "program": "dft", "known_error": ""}, "notes": ["If this gap lies between the filled and the empty d levels of Fe, HSE06 may overstate it, since in pyrite it sets such levels over 1 eV farther apart than GW does (Zhang and Jiang, 2021, Front. Chem. 9, 747972).", "Coordinates of k are in the reciprocal axes of the conventional cell."], "structure": {"cell": {"a": 6.933, "b": 13.381, "c": 10.131, "beta": 124.08}, "sites": [["N", "4e", 0.0414, 0.0479, 0.4981], ["H", "4e", 0.0511, 0.669, 0.1455], ["H", "4e", 0.1753, 0.0099, 0.2643], ["H", "4e", 0.1911, 0.0511, 0.1051], ["H", "4e", 0.2362, 0.1362, 0.252], ["H", "4e", 0.4361, 0.5916, 0.3576], ["H", "4e", 0.3874, 0.552, 0.0436], ["Fe", "4e", 0.3382, 0.0883, 0.6999], ["C", "4e", 0.1079, 0.5972, 0.1292], ["C", "4e", 0.1619, 0.1429, 0.7579], ["C", "4e", 0.2688, 0.0593, 0.2326], ["C", "4e", 0.3427, 0.5616, 0.2379], ["C", "4e", 0.4175, 0.1732, 0.6051], ["C", "4e", 0.4028, 0.6153, 0.6177], ["C", "4e", 0.4745, 0.5384, 0.1706], ["O", "4e", 0.0409, 0.1754, 0.7913], ["O", "4e", 0.2302, 0.6352, 0.5005], ["O", "4e", 0.4839, 0.226, 0.5491]], "relaxed_in": "r²SCAN+rVV10", "starting_structure": "a measured one from the Crystallography Open Database"}, "values": {"band_gap_eV": 3.53, "gap_type": "indirect", "valence_top_at": "Γ", "conduction_bottom_at": "zone-boundary point k = (0, 0, 0.5)", "least_direct_gap_eV": 3.57, "least_direct_gap_at": "zone-boundary point k = (0, 0, 0.5)", "band_gap_with_spin_orbit_eV": 3.53}, "ground_state": {"method": "r²SCAN+rVV10", "program": "dft", "energy_above_hull_meV_per_atom": 323, "band_gap_eV": 2.54, "magnetic_order": "none"}, "notes_on_the_results": {"notes": ["Spin–orbit coupling doesn't change the gap in r²SCAN on this structure, and so is taken not to change HSE06's.", "The remaining notes are on the crystal's structure and ground state.", "Its volume ends 9% smaller and its cell's c ends 6% shorter than in the measured structure from which it began. The calculation leaves out thermal and zero-point expansion."]}, "run_times": {"this_property": ["HSE06 single point with band energies (72 atoms, 12 k-points, bands at 7 k-points): 59 s on 32 vCPUs (Intel Xeon).", "r²SCAN single point, 2 runs (72 atoms): 10 s (20 k-points) and 23 s (60 k-points) on 16 vCPUs (Intel Xeon).", "r²SCAN single point with band energies, 3 runs (72 atoms, 20 k-points): from 20 s (bands at 43 k-points) to 31 s (bands at 14 k-points) on 16 vCPUs (Intel Xeon), summing to 78 s.", "r²SCAN+SOC single point with band energies (72 atoms, 20 k-points, with a search for the band edges over many further k-points): 84 s on 16 vCPUs (Intel Xeon).", "Together these used 83 vCPU-minutes.", "Of these, the runs added for a study of the band edges with spin–orbit coupling (methods run: r²SCAN, r²SCAN+SOC) used 52 vCPU-minutes.", "A calculation may also rest on runs that weren't added for it."]}}